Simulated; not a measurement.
{"material": "amorphous SiO₂/largely crystalline HfO₂ with an oxide layer of 75% Po and 25% Lu", "family": "dipole layers between amorphous silica and largely crystalline hafnia", "design": {"dopant": "Lu", "codopant": "Po", "share": 75}, "added_cations_1e14_per_cm2": {"Lu": 1.81, "Po": 5.44}, "method": "Learned potentials made this structure. NEP89 quenched the two films, and PET-MAD relaxed them, and then, with every mass set to 25 u, melted the middle of the stack at 5000 K, held it at 3200 K for 4.5 ps, cooled it to 1400 K in 9 ps and then to 100 K, and relaxed it. r²SCAN at 500 eV (PAW, Γ point, dipole correction) then relaxed it for up to 12 steps, towards 0.12 eV/Å. Atoms tagged 0 stayed where the potentials put them, and those tagged 2 moved as one body. The undoped stacks' and crystalline oxides' values were calculated beforehand in the DFT code, with the same PAW files. A threshold shift is the vacuum step of a blank, which is the same stack with a layer of HfO₂, less this stack's.", "check_against_measurements": "This method missed its check: for six elements, differences between mean shifts were 0.32 V off, where 0.25 was allowed and predicting no change gives 0.44. That supports a large change's direction, and not its size. The other quantities are unchecked. No measured shift was compared for Lu. No measured shift was compared for Po.", "limits": "There is no silicon channel, gate metal or fixed charge, and the layer was put at the interface by hand. The potentials have no explicit long-range electrostatics. PET-MAD's energies favour large dipoles more than r²SCAN's do, so it probably exaggerates differences between layers. The slab's free faces can set its gap. The melt's height is fixed by an assumed volume for each oxide, which the added thickness mostly repeats.", "note": "This is one small glass. Its step scatters from glass to glass by 0.6 to 1.2 V, depending on the layer, so only the mean of many is a prediction. A state's shares are as the DFT code divides it among the atoms, and another division would give other shares.", "zero_of_the_shifts": "The blank only adds HfO₂ to HfO₂, which should shift nothing, yet its vacuum step lies 0.26 ± 0.05 V from that of the stack with no layer, for an unknown cause. So the zero of these shifts is unsure by about that much, and those from the blank were mostly more negative than the measured ones.", "threshold_shift_of_all_cells_V": {"mean": -0.796, "standard_error": 0.071, "cells": 125, "mean_from_the_stack_with_no_layer": -0.527}, "r2SCAN": {"vacuum_step_hafnia_less_silica_eV": -0.599, "slab_gap_eV": 3.112, "highest_filled_state_shares": {"O": 0.96, "Si": 0.0, "Hf": 0.04, "Lu": 0.0, "Po": 0.0}, "lowest_empty_state_shares": {"O": 0.48, "Si": 0.03, "Hf": 0.04, "Lu": 0.0, "Po": 0.46}, "threshold_shift_V": -0.797, "largest_force_left_eV_per_angstrom": 0.112, "dopants": {"Lu": {"effective_coordination_number": 4.57, "oxygen_bond_angstrom": 2.153, "share_of_its_oxygens_on_Si": 0.44, "share_of_its_oxygens_on_Hf": 0.44}, "Po": {"effective_coordination_number": 3.65, "oxygen_bond_angstrom": 2.089, "share_of_its_oxygens_on_Si": 0.36, "share_of_its_oxygens_on_Hf": 0.59}}, "Si_O_Si_bridges": 43, "oxygens_on_one_Si": 11, "O_O_bonds": 0}, "structure_from_the_learned_potentials": {"cell_angstrom": [10.5, 10.5, 30.0], "elements": "O O Si O Si O O O O O Si Si O O O O O O O Si O O Si O O O O O Si O O O O Si O Si O Si O O Si O O O Si O O O Si O Si Si Si Si Si O O O O O O O O O Si Si Si Si O Si O Si O O O Hf O O O O O O O Hf Hf O O O O O Hf Hf O O O O O O Hf Hf O O Hf O Hf O O Hf Hf O Hf Hf O O Hf O Hf O O Hf O O O O O O Hf O Hf O O Hf O O O Hf O Hf Hf O O Hf Hf O Lu O O O O O O O Po Po O Po O O Po O Lu O O O O Po Po", "tags": "11101100100001111100010011001010101110101001101101000000001100000111111121221212111222211121221111211111122112211222122221212222112211121122211211111111111111111111111", "positions_angstrom": [[10.496, 1.505, 12.963], [10.297, 4.831, 9.877], [2.229, 0.463, 9.697], [2.556, 7.418, 8.949], [0.218, 2.165, 11.489], [3.07, 1.082, 14.85], [2.048, 0.667, 8.122], [3.734, 3.728, 6.188], [1.669, 9.509, 10.114], [0.396, 8.59, 7.904], [4.088, 7.032, 8.598], [5.14, 9.681, 7.069], [4.251, 5.845, 7.511], [3.792, 0.53, 10.134], [9.061, 9.473, 11.823], [7.095, 3.289, 12.899], [0.385, 7.282, 10.234], [1.304, 3.428, 11.819], [7.866, 5.01, 7.799], [4.957, 4.532, 6.872], [5.914, 10.472, 8.271], [8.217, 0.072, 9.48], [1.022, 4.642, 8.762], [4.654, 8.32, 7.808], [6.344, 1.547, 10.628], [6.677, 8.872, 10.535], [7.579, 8.41, 8.1], [7.849, 2.363, 8.538], [6.69, 3.301, 14.495], [9.134, 9.117, 6.027], [4.918, 7.136, 15.784], [1.551, 3.405, 7.85], [7.145, 4.115, 10.218], [1.189, 8.236, 9.252], [8.533, 7.062, 10.836], [9.895, 6.1, 10.98], [4.369, 7.413, 12.378], [7.139, 3.821, 8.618], [3.456, 5.12, 11.966], [9.204, 5.132, 5.656], [2.7, 3.985, 11.082], [6.347, 9.361, 5.994], [3.873, 10.435, 6.396], [2.329, 4.763, 9.72], [7.853, 8.326, 11.584], [7.524, 7.031, 5.913], [6.119, 5.529, 12.059], [1.184, 1.442, 10.419], [2.306, 0.413, 6.538], [3.92, 2.945, 10.798], [7.704, 5.474, 6.25], [7.001, 9.549, 9.094], [0.225, 5.644, 6.044], [2.143, 3.384, 6.308], [7.676, 8.526, 6.474], [5.615, 3.677, 8.089], [6.231, 4.824, 5.844], [2.024, 1.841, 5.805], [4.798, 6.488, 9.949], [9.182, 2.147, 10.852], [0.423, 7.21, 5.588], [0.58, 5.734, 7.637], [1.295, 9.807, 5.872], [1.266, 4.502, 5.479], [0.193, 8.676, 6.312], [4.714, 6.105, 11.53], [7.334, 4.485, 11.787], [7.906, 1.573, 9.964], [8.87, 4.966, 11.997], [4.148, 0.34, 13.886], [4.547, 1.186, 12.565], [4.74, 1.551, 11.007], [9.19, 6.938, 22.686], [0.509, 5.724, 20.864], [7.441, 9.69, 24.46], [5.693, 8.402, 24.08], [3.996, 0.132, 20.79], [2.195, 4.418, 22.496], [7.544, 6.873, 17.116], [3.944, 2.008, 24.519], [3.555, 9.403, 13.429], [3.83, 5.483, 20.84], [7.231, 8.087, 13.026], [9.197, 3.159, 24.084], [0.442, 0.574, 22.986], [5.698, 4.41, 22.5], [0.446, 2.008, 24.513], [8.218, 2.991, 19.648], [0.652, 7.247, 17.132], [3.607, 3.228, 19.591], [9.191, 8.402, 24.079], [9.31, 8.211, 16.64], [3.938, 9.692, 24.454], [7.442, 7.25, 24.507], [5.635, 6.021, 18.732], [7.65, 9.343, 16.015], [2.232, 6.997, 14.213], [9.295, 5.599, 18.87], [7.442, 5.819, 22.98], [9.318, 1.326, 19.686], [7.567, 0.574, 20.729], [0.92, 9.501, 13.542], [1.804, 0.116, 16.452], [1.9, 0.344, 18.387], [2.107, 10.103, 20.186], [3.94, 7.252, 24.506], [3.942, 4.447, 24.452], [0.45, 6.976, 19.08], [8.227, 3.013, 17.288], [0.438, 9.693, 24.451], [3.941, 5.821, 22.98], [7.568, 6.898, 19.167], [7.533, 5.58, 20.803], [7.446, 2.006, 24.521], [3.943, 0.574, 22.992], [0.444, 4.449, 24.448], [0.733, 3.93, 17.209], [5.696, 9.66, 22.502], [2.193, 6.94, 22.682], [5.697, 3.156, 24.087], [2.195, 1.688, 22.698], [5.645, 9.967, 18.347], [5.692, 6.934, 22.69], [10.152, 2.422, 18.007], [2.19, 9.664, 22.496], [9.195, 4.413, 22.497], [2.195, 3.16, 24.082], [5.696, 1.685, 22.705], [5.941, 9.984, 20.318], [6.489, 3.841, 17.668], [9.193, 1.688, 22.7], [7.444, 0.571, 22.993], [9.459, 4.306, 16.346], [6.727, 8.248, 20.274], [0.326, 6.32, 12.423], [2.191, 8.404, 24.076], [10.438, 9.883, 16.108], [2.07, 4.22, 20.397], [0.442, 5.823, 22.974], [7.447, 4.446, 24.455], [9.186, 9.663, 22.5], [9.289, 4.437, 20.466], [5.946, 5.648, 16.639], [0.443, 7.253, 24.502], [5.461, 8.219, 14.079], [2.83, 9.049, 16.378], [8.134, 0.977, 17.921], [9.263, 8.176, 18.736], [7.669, 2.325, 15.403], [6.811, 4.826, 15.016], [1.766, 8.245, 19.784], [5.193, 2.718, 14.778], [2.138, 8.041, 12.585], [6.481, 0.306, 16.7], [3.91, 4.806, 16.314], [3.206, 3.415, 14.999], [2.01, 2.547, 16.49], [1.303, 4.97, 15.457], [10.062, 5.394, 14.233], [9.531, 7.185, 14.896], [2.705, 6.962, 16.201], [1.594, 5.142, 18.589], [0.363, 3.091, 20.42], [5.491, 10.306, 14.636], [0.342, 0.418, 20.764], [5.343, 4.34, 19.98], [9.596, 10.243, 13.656]]}, "structure_after_r2SCAN": {"cell_angstrom": [10.5, 10.5, 30.0], "elements": "O O Si O Si O O O O O Si Si O O O O O O O Si O O Si O O O O O Si O O O O Si O Si O Si O O Si O O O Si O O O Si O Si Si Si Si Si O O O O O O O O O Si Si Si Si O Si O Si O O O Hf O O O O O O O Hf Hf O O O O O Hf Hf O O O O O O Hf Hf O O Hf O Hf O O Hf Hf O Hf Hf O O Hf O Hf O O Hf O O O O O O Hf O Hf O O Hf O O O Hf O Hf Hf O O Hf Hf O Lu O O O O O O O Po Po O Po O O Po O Lu O O O O Po Po", "tags": "11101100100001111100010011001010101110101001101101000000001100000111111121221212111222211121221111211111122112211222122221212222112211121122211211111111111111111111111", "positions_angstrom": [[10.526, 1.571, 12.94], [10.312, 4.831, 9.887], [2.24, 0.466, 9.697], [2.556, 7.418, 8.949], [0.252, 2.208, 11.46], [2.982, 1.297, 14.67], [2.048, 0.667, 8.122], [3.734, 3.728, 6.188], [1.684, 9.51, 10.112], [0.396, 8.59, 7.904], [4.088, 7.032, 8.598], [5.14, 9.681, 7.069], [4.251, 5.845, 7.511], [3.797, 0.541, 10.159], [9.096, 9.542, 11.756], [7.061, 3.367, 12.872], [0.401, 7.288, 10.245], [1.377, 3.447, 11.766], [7.866, 5.01, 7.799], [4.957, 4.532, 6.872], [5.914, 10.472, 8.271], [8.225, 0.071, 9.452], [1.022, 4.642, 8.762], [4.654, 8.32, 7.808], [6.366, 1.561, 10.603], [6.696, 8.877, 10.535], [7.579, 8.41, 8.1], [7.849, 2.363, 8.538], [6.703, 3.49, 14.468], [9.134, 9.117, 6.027], [5.039, 7.461, 15.759], [1.551, 3.405, 7.85], [7.147, 4.146, 10.208], [1.189, 8.236, 9.252], [8.569, 7.08, 10.886], [9.928, 6.105, 11.001], [4.395, 7.464, 12.337], [7.139, 3.821, 8.618], [3.534, 5.118, 11.945], [9.204, 5.132, 5.656], [2.751, 4.024, 11.019], [6.347, 9.361, 5.994], [3.873, 10.435, 6.396], [2.338, 4.835, 9.693], [7.911, 8.389, 11.573], [7.524, 7.031, 5.913], [6.184, 5.626, 12.034], [1.188, 1.45, 10.392], [2.306, 0.413, 6.538], [3.952, 3.007, 10.611], [7.704, 5.474, 6.25], [7.001, 9.549, 9.094], [0.225, 5.644, 6.044], [2.143, 3.384, 6.308], [7.676, 8.526, 6.474], [5.615, 3.677, 8.089], [6.231, 4.824, 5.844], [2.024, 1.841, 5.805], [4.826, 6.503, 9.932], [9.204, 2.16, 10.834], [0.423, 7.21, 5.588], [0.58, 5.734, 7.637], [1.295, 9.807, 5.872], [1.266, 4.502, 5.479], [0.193, 8.676, 6.312], [4.762, 6.152, 11.514], [7.359, 4.537, 11.76], [7.932, 1.568, 9.952], [8.905, 4.968, 11.992], [4.084, 0.524, 13.776], [4.559, 1.444, 12.528], [4.757, 1.627, 10.942], [9.332, 7.361, 22.535], [0.649, 6.144, 20.71], [7.582, 10.113, 24.308], [5.835, 8.824, 23.928], [4.116, 0.534, 20.635], [2.337, 4.841, 22.345], [7.697, 7.147, 16.974], [4.086, 2.431, 24.367], [3.584, 9.601, 13.167], [4.022, 5.922, 20.686], [7.285, 8.226, 13.032], [9.339, 3.582, 23.933], [0.584, 0.997, 22.834], [5.84, 4.832, 22.348], [0.588, 2.431, 24.362], [8.394, 3.338, 19.508], [0.74, 7.606, 16.988], [3.78, 3.624, 19.49], [9.333, 8.825, 23.927], [9.382, 8.485, 16.52], [4.08, 10.115, 24.303], [7.584, 7.673, 24.355], [5.777, 6.362, 18.601], [7.74, 9.642, 15.906], [2.396, 7.172, 14.21], [9.453, 5.953, 18.732], [7.584, 6.242, 22.828], [9.383, 1.595, 19.541], [7.661, 0.946, 20.583], [0.945, 9.553, 13.383], [1.856, 0.411, 16.302], [1.999, 0.633, 18.231], [2.231, 10.479, 20.054], [4.081, 7.675, 24.354], [4.084, 4.87, 24.3], [0.575, 7.362, 18.948], [8.283, 3.273, 17.214], [0.58, 10.116, 24.299], [4.083, 6.244, 22.828], [7.686, 7.244, 19.045], [7.674, 5.939, 20.645], [7.588, 2.429, 24.369], [4.085, 0.997, 22.84], [0.586, 4.872, 24.296], [0.816, 4.184, 17.189], [5.838, 10.083, 22.35], [2.335, 7.363, 22.53], [5.839, 3.579, 23.935], [2.337, 2.111, 22.546], [5.666, 10.295, 18.212], [5.834, 7.357, 22.538], [10.241, 2.602, 17.828], [2.332, 10.087, 22.345], [9.337, 4.836, 22.345], [2.337, 3.583, 23.931], [5.837, 2.108, 22.553], [6.034, 10.349, 20.184], [6.559, 4.138, 17.588], [9.335, 2.112, 22.549], [7.586, 0.994, 22.842], [9.52, 4.594, 16.338], [6.847, 8.619, 20.102], [0.379, 6.317, 12.432], [2.333, 8.827, 23.924], [10.483, 10.183, 15.898], [2.269, 4.688, 20.238], [0.583, 6.246, 22.823], [7.589, 4.869, 24.303], [9.328, 10.086, 22.348], [9.473, 4.799, 20.324], [6.071, 5.95, 16.54], [0.585, 7.676, 24.35], [5.454, 8.438, 13.965], [2.9, 9.36, 16.19], [8.124, 1.253, 17.839], [9.368, 8.53, 18.602], [7.715, 2.544, 15.356], [6.907, 5.036, 14.921], [1.906, 8.614, 19.646], [5.21, 2.951, 14.841], [2.185, 8.109, 12.539], [6.522, 0.563, 16.57], [4.001, 5.143, 16.168], [3.265, 3.732, 14.938], [2.193, 2.86, 16.468], [1.289, 5.1, 15.343], [10.01, 5.57, 14.249], [9.625, 7.437, 14.785], [2.813, 7.263, 16.201], [1.77, 5.56, 18.391], [0.598, 3.551, 20.133], [5.41, 10.514, 14.58], [0.467, 0.827, 20.607], [5.506, 4.714, 19.898], [9.647, 10.302, 13.575]]}, "run_times": ["melt and quench of 2 cells with the learned potential PET-MAD, 64 runs (167 atoms): 2,198 to 5,566 s each on 4 vCPUs (AMD EPYC, Intel Xeon).", "r²SCAN relaxation, 126 runs (167 atoms): 464 to 2,508 s each on 16 vCPUs (AMD EPYC, Intel Xeon).", "HSE06 single point, 4 runs (167 atoms): 649 to 1,400 s each on 16 vCPUs (AMD EPYC, Intel Xeon)."]}